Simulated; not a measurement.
{"property": "core-level binding energies and their shifts (XPS)", "surface": "Si(100)-(2×1), with one F on each dimer atom", "species": "Ta(NMe2)5 (pentakis(dimethylamido)tantalum), adsorbed whole. Its Ta is bonded to 1 F of the surface; 1 of its N is bonded to 1 Si of the surface.", "structure_from": "r²SCAN+rVV10 in our DFT code relaxed it, after a search with a learned potential. It's the lowest structure found in which the adsorbate stays whole, but the search also met a lower product of a reaction. In that functional it lies at -0.99 eV from the clean slab and the free adsorbate.", "series": ["Core levels after adsorption of compounds of Ta on Si(100)-(2×1), with one F on each dimer atom, changing the ligands", "Core levels after adsorption of Ta(NMe2)5 on Si(100), changing how the surface is ended"], "slab": "The slab was cut from the bulk crystal, with 7 atomic layers and an H-capped back. The lowest 2 layers and their H are held. Here its cell has 56 Si, 46 H, 8 F, Ta, 10 C and 5 N in all, on 1.18 nm², which makes 0.85 of the added species per nm².", "definition": "A binding energy is the energy that takes one electron out of that atom's core shell, with the other electrons relaxed and the nuclei held, as in the main line of an X-ray photoelectron spectrum (XPS). It counts from the clean face's vacuum level, with the substrate's own lines held where they are on the clean face, as spectra are aligned in practice. A measured spectrum counts from the sample's Fermi level, and so lies several eV lower, so it's the distances between the lines here, the substrate's included, that compare with one. A shift is this line less the other, so that a positive one is a higher binding energy. Its initial-state part is the change in the depth of the shell's Kohn–Sham level without a hole, and its final-state part is the rest, which is negative where the hole is better screened. Satellites, multiplets and vibrations are left out.", "method": "Plane-wave PAW DFT in VASP 6.6.1, in r²SCAN, HSE06 and PBEsol, all on that one structure, with a cutoff of 450 eV, real-space projectors, Gaussian smearing of 0.05 eV, a shifted 2×2 mesh, and the Coulomb kernel cut off across the vacuum. The PAW files are Si_GW, H, F, Ta_pv, C and N_GW. Each energy is the difference of two self-consistent total energies, with and without the hole (ΔSCF). The hole is spherical and has no spin, and the rest of the core is frozen. The runs have no spin. The electron leaves the slab. Our own classical correction turns the thin slab, with a hole in every cell, into a thick solid with one hole. It treats the hole as a charge in a layered dielectric (after Komsa and Pasquarello, Phys. Rev. Lett. 110, 095505, 2013), whose permittivity is the slab's own answer to a field in r²SCAN. With a hole the bands' fillings are held, with few or no empty bands, so VASP's warnings of too few bands and of their order are expected. The energy is minimised until a step gains under 3 meV, or for at most 16 steps (twice, if those still gain over 30), in PBEsol from the ground state's orbitals, and then in each other functional from the last one's. That aims at the state which grows out of the ground state, though where the hole pulls an empty level down, electrons can drift into it. HSE06 took one point of that mesh, plus r²SCAN's change from there to the whole mesh. Charges are Bader's, from critic2, and count the hole's own. They're only a rough guide to a shift, since a hole makes its atom's basin swell, and the border between two atoms of one element moves easily. So a species' gain of Bader electrons overstates what the hole draws from the slab, most of all where its atom is bonded to the surface. A bond here is a distance within about 0.4 Å of the sum of two covalent radii.", "scale": "The calculation gives only differences, so each functional is made to match one measured line of each element, which no shift depends on: Ta 4f7/2 at 21.6 eV from the Fermi level in tantalum (as given by the X-Ray Data Booklet), with HSE06 made to match r²SCAN on TaCl5 gas instead; N 1s at 405.52 eV in NH3 gas (as given by Jana and Herbert, 2023); C 1s at 290.84 eV in CH4 gas (as given by Wang and Chong, 2025); Si 2p3/2 at 107.1 eV in SiH4 gas (our estimate from the 107.3 eV that Ozaki et al., 2016 give for Si 2p, which we take for the doublet's centre); F 1s at 694.31 eV in HF gas (as given by Beach, 1985). ", "known_errors": "Our lab check was on bare and ended faces of Si, Ge, diamond and SiC, small organic molecules on Si and Ge, and bare III–V faces. r²SCAN missed 31 measured shifts between two lines of one element in one sample by 0.12 eV on average, or 25% of their mean size (HSE06 by 0.12 eV and PBEsol by 0.14 eV), and by 0.6 at most, and had the right sign in 24 of the 25 of 0.2 eV or more. It missed 6 distances between lines of unlike elements by 0.17 eV on average, or 0.06% (HSE06 by 0.16 eV and PBEsol by 0.24 eV), and by 0.3 at most. In a change of those from one species or surface to another it missed by 0.23 eV, or 25% of the changes' mean size. That met our own marks. It had no case like this one, with such a species on this sort of substrate, so these values' errors may be larger. A transition metal's own line in a compound is less sure: r²SCAN missed 6 measured shifts of Ti, Cr, Fe and Co between gases by 0.45 eV on average, or 18% (HSE06 by 0.30 eV). The scale of Ta is set in a metallic crystal, and carries over to other materials less well. On such scales r²SCAN's binding energies of gases were off from measurements by -0.1 to +0.1 eV for Sn, -1.2 to -0.3 eV for Ti, -1.1 to -0.3 eV for Cr, +0.3 to +0.4 eV for Fe and +0.2 to +0.9 eV for Co (at most 0.3%), and no other element was tested. A distance between such a line and another element's has that error too, and shifts between like compounds should be surer. On the molecules by which we chose the PAW files, r²SCAN's shifts differed on average from those of all-electron PySCF, whose whole core relaxes, by 0.19 eV for Ta (6%; 3 molecules; 0.07 eV in the final-state part alone), 0.04 eV for N (1%; 8 molecules; 0.02 eV in the final-state part alone), 0.05 eV for C (1%; 10 molecules; 0.03 eV in the final-state part alone), 0.18 eV for Si (7%; 6 molecules; 0.11 eV in the final-state part alone) and 0.03 eV for F (3%; 8 molecules; 0.01 eV in the final-state part alone). In tests on a few insulators and semiconductors, a line moved by 0.03 eV on average and 0.16 at most with the holes twice as far apart, at the same coverage (21 holes, in PBEsol); by 0.03 eV on average and 0.10 at most with a thicker slab (9 holes, in PBEsol); by 0.01 eV on average and 0.08 at most with a finer k-mesh (15 holes, in PBEsol); by 0.03 eV on average and 0.13 at most with a cutoff of 600 eV and exact projectors (9 holes, in r²SCAN). No shift of a surface species from a free molecule was checked against measurements, and such a one also has the error of the face's vacuum level. The lines are for this coverage, and include the field of the species in the other cells. In three PBEsol tests outside metals, a quarter of the coverage moved a line by 0.14 to 0.37 eV, or 14 to 27% of the species' change to the vacuum level. A line also depends on its structure: bonds 0.02 Å shorter moved one molecule's Hf 4f by 0.22 eV.", "substrate": {"about": "Its own lines are of a hole on one atom near the clean slab's middle, which is only 6 Å under its outermost atoms, moved by their initial-state shifts to the mean of that element's atoms there.", "binding_energy_eV": {"Si 2p3/2": {"r²SCAN": 105.54, "HSE06": 105.72, "PBEsol": 105.63}}, "standard_deviation_of_those_atoms'_levels_in_r²SCAN_eV": {"Si": 0.11}, "electronic_permittivity_in_the_slab's_middle_in_r²SCAN": 11.4, "change_of_the_vacuum_level_from_the_clean_face's_in_r²SCAN_eV": -1.87}, "lines": [{"line": "Ta 4f7/2", "atom": "Ta1", "which_is": "Ta in Ta(NMe2)5, bonded to 5 N, and to F of the surface", "atoms_like_it_with_itself": 1, "bond_lengths_ang": {"N": [1.98, 2.0, 2.04, 2.06, 2.38], "surface F": [2.26]}, "height_over_the_clean_face's_outermost_heavy_atom_ang": 2.2, "binding_energy_eV": {"r²SCAN": 30.83, "HSE06": 30.81, "PBEsol": 30.28}, "shifts": [{"from": "free Ta(NMe2)5's Ta bonded to 5 N", "eV": {"r²SCAN": 1.45, "HSE06": 1.47, "PBEsol": 1.38}, "initial-state_part_in_r²SCAN_eV": 2.49, "final-state_part_in_r²SCAN_eV": -1.04}], "in_r²SCAN": {"bader_charge_without_and_with_the_hole_e": [2.59, 2.3], "species'_gain_of_bader_electrons_with_the_hole": 0.16, "correction_for_the_hole's_images_already_included_eV": 3.39}}, {"line": "N 1s", "atom": "N2", "which_is": "N in Ta(NMe2)5, bonded to 2 C and Ta, and to Si of the surface", "atoms_like_it_with_itself": 1, "bond_lengths_ang": {"C": [1.47, 1.49], "Ta": [2.38], "surface Si": [1.88]}, "height_over_the_clean_face's_outermost_heavy_atom_ang": 0.3, "binding_energy_eV": {"r²SCAN": 405.11, "HSE06": 405.23, "PBEsol": 405.16}, "shifts": [{"from": "free Ta(NMe2)5's N bonded to 2 C and Ta (the mean of 5 such atoms, at 402.88 eV in r²SCAN, which lie from 402.74 to 403.32)", "eV": {"r²SCAN": 2.22, "HSE06": 2.29, "PBEsol": 2.1}, "initial-state_part_in_r²SCAN_eV": 3.64, "final-state_part_in_r²SCAN_eV": -1.42}], "in_r²SCAN": {"bader_charge_without_and_with_the_hole_e": [-1.44, -1.29], "species'_gain_of_bader_electrons_with_the_hole": 0.22, "correction_for_the_hole's_images_already_included_eV": 3.03}}, {"line": "C 1s", "atom": "C3", "which_is": "C in Ta(NMe2)5, bonded to 3 H and N", "atoms_like_it_with_itself": 10, "bond_lengths_ang": {"H": [1.09, 1.1, 1.1], "N": [1.44]}, "height_over_the_clean_face's_outermost_heavy_atom_ang": 1.2, "binding_energy_eV": {"r²SCAN": 291.0, "HSE06": 291.05, "PBEsol": 290.91}, "shifts": [{"from": "free Ta(NMe2)5's C bonded to 3 H and N", "eV": {"r²SCAN": 0.33, "HSE06": 0.36, "PBEsol": 0.27}, "initial-state_part_in_r²SCAN_eV": 1.85, "final-state_part_in_r²SCAN_eV": -1.52}], "in_r²SCAN": {"bader_charge_without_and_with_the_hole_e": [0.42, -0.76], "species'_gain_of_bader_electrons_with_the_hole": 0.12, "range_of_the_like_atoms'_initial-state_shifts_from_this_one_eV": [-0.29, 0.5], "correction_for_the_hole's_images_already_included_eV": 3.18}}, {"line": "N 1s", "atom": "N4", "which_is": "N in Ta(NMe2)5, bonded to 2 C and Ta", "atoms_like_it_with_itself": 4, "bond_lengths_ang": {"C": [1.46, 1.46], "Ta": [2.04]}, "height_over_the_clean_face's_outermost_heavy_atom_ang": 2.5, "binding_energy_eV": {"r²SCAN": 403.78, "HSE06": 403.82, "PBEsol": 403.94}, "shifts": [{"from": "free Ta(NMe2)5's N bonded to 2 C and Ta (the mean of 5 such atoms, at 402.88 eV in r²SCAN, which lie from 402.74 to 403.32)", "eV": {"r²SCAN": 0.9, "HSE06": 0.88, "PBEsol": 0.89}, "initial-state_part_in_r²SCAN_eV": 2.06, "final-state_part_in_r²SCAN_eV": -1.16}], "in_r²SCAN": {"bader_charge_without_and_with_the_hole_e": [-1.24, -1.18], "species'_gain_of_bader_electrons_with_the_hole": 0.12, "range_of_the_like_atoms'_initial-state_shifts_from_this_one_eV": [-0.3, 0.34], "correction_for_the_hole's_images_already_included_eV": 3.38}}, {"line": "Si 2p3/2", "atom": "Si5", "which_is": "surface Si bonded to F and 3 Si, and to N of the species", "atoms_like_it_with_itself": 1, "bond_lengths_ang": {"F": [1.93], "Si": [2.39, 2.45, 2.55], "species N": [1.88]}, "height_over_the_clean_face's_outermost_heavy_atom_ang": -1.1, "binding_energy_eV": {"r²SCAN": 106.82, "HSE06": 107.05, "PBEsol": 106.78}, "shifts": [{"from": "the substrate's own line", "eV": {"r²SCAN": 1.28, "HSE06": 1.33, "PBEsol": 1.14}, "initial-state_part_in_r²SCAN_eV": 1.07, "final-state_part_in_r²SCAN_eV": 0.21}], "in_r²SCAN": {"bader_charge_without_and_with_the_hole_e": [1.22, 0.13], "correction_for_the_hole's_images_already_included_eV": 2.79}}, {"line": "F 1s", "atom": "F6", "which_is": "surface F bonded to Si, and to Ta of the species", "atoms_like_it_with_itself": 1, "bond_lengths_ang": {"Si": [1.93], "species Ta": [2.26]}, "height_over_the_clean_face's_outermost_heavy_atom_ang": 0.2, "binding_energy_eV": {"r²SCAN": 690.7, "HSE06": 690.61, "PBEsol": 690.6}, "in_r²SCAN": {"bader_charge_without_and_with_the_hole_e": [-0.85, -0.09], "correction_for_the_hole's_images_already_included_eV": 3.03}}], "agreement_of_the_functionals": {"shifts_whose_sign_they_agree_on": 5, "shifts_whose_sign_they_disagree_on": 0, "their_mean_span": "0.12 eV, or 9% of the shifts' mean size"}, "clean_face's_top_atoms'_binding_energies_in_r²SCAN_eV": ["F bonded to Si, 0.0 Å deep: 691.65", "Si bonded to F and 3 Si, 1.5 Å deep: 106.64", "Si bonded to 4 Si, 2.7 Å deep: 105.44"], "structure": {"about": "In Å, with z along the outward normal. The atoms with lines are numbered, and the rest of the species and the slab's nearest atoms follow.", "cell_ang": [[10.872, 0.0, 0.0], [0.0, 10.872, 0.0], [0.0, 0.0, 27.0]], "atoms": ["Ta1 0.00 0.00 0.00", "N2 -1.37 0.19 -1.94", "C3 -0.88 -2.95 -1.05", "N4 0.14 2.02 0.28", "Si5 -0.34 -0.53 -3.34", "F6 1.00 -0.07 -2.03", "C -2.76 -0.27 -1.73", "C -1.46 1.63 -2.28", "H -3.37 -0.11 -2.62", "H -2.79 -1.32 -1.46", "H -3.20 0.32 -0.92", "H -0.48 2.09 -2.32", "H -2.07 2.15 -1.54", "H -1.97 1.74 -3.25", "C 0.12 -2.83 1.04", "N -0.26 -2.04 -0.13", "H -0.74 -3.35 1.46", "H 0.56 -2.20 1.82", "H 0.86 -3.59 0.75", "H -1.14 -2.48 -2.00", "H -1.80 -3.40 -0.65", "H -0.21 -3.79 -1.28", "C 1.38 2.78 0.38", "C -0.96 2.95 0.49", "H 2.24 2.17 0.12", "H 1.51 3.16 1.40", "H 1.37 3.64 -0.29", "H -0.82 3.52 1.42", "H -1.92 2.44 0.55", "H -1.00 3.69 -0.32", "C -2.42 -0.96 1.65", "N -1.34 0.01 1.49", "C -1.37 0.89 2.65", "H -2.43 -1.68 0.84", "H -3.39 -0.45 1.67", "H -2.32 -1.50 2.60", "H -1.24 0.30 3.56", "H -0.58 1.63 2.60", "H -2.34 1.41 2.73", "C 2.17 0.27 2.12", "N 1.78 -0.25 0.82", "C 2.82 -1.10 0.28", "H 1.42 0.95 2.52", "H 2.31 -0.55 2.84", "H 3.12 0.81 2.05", "H 3.75 -0.53 0.13", "H 3.04 -1.93 0.97", "H 2.52 -1.52 -0.68", "F -3.79 -3.15 -2.27", "F 1.83 -2.95 -2.32", "F -4.13 2.83 -2.22", "F 1.83 2.62 -2.35", "F -1.26 5.23 -2.30", "Si 0.38 1.12 -4.92", "Si 1.20 -2.39 -3.71", "F -6.56 0.05 -2.27", "Si -2.23 -1.47 -4.77", "Si -4.36 3.14 -3.79", "Si -2.51 3.97 -4.99", "Si -3.27 -3.36 -3.79", "Si 2.20 2.12 -3.84", "Si -1.59 5.76 -3.80", "Si -1.05 2.54 -6.20", "Si -5.18 1.28 -4.98", "Si -6.99 0.39 -3.78", "Si -3.71 -0.17 -6.16"]}, "run_times": ["the ground state of a slab in VASP, in PBEsol and then r²SCAN, with its answer to a field (126 atoms): 891 s on 16 vCPUs (AMD EPYC).", "the ground state of a slab in VASP, in PBEsol and then r²SCAN and then HSE06 (126 atoms): 1,069 s on 16 vCPUs (Intel Xeon).", "a core hole of a slab in VASP, in PBEsol and then r²SCAN, 6 runs (126 atoms): 304 to 457 s each on 16 vCPUs (AMD EPYC, Intel Xeon).", "a core hole of a slab in VASP, in PBEsol and then r²SCAN and then HSE06, 6 runs (126 atoms): 533 to 1,125 s each on 16 vCPUs (AMD EPYC, Intel Xeon)."]}